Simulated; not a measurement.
{"formula": "InAlF6", "space_group": "R-3", "property": "electric field gradients and quadrupole couplings", "method": {"name": "r²SCAN", "program": "dft", "known_error": "In our tests on 74 crystals, 83 quadrupole couplings of various elements lay typically 10% from the measured ones, and within 25% four times in five, though small ones can be far off."}, "notes": ["The gradients are for atoms at rest. Vzz is the tensor's principal value of largest size. A coupling is the size of eQVzz/h, for the isotope's tabulated quadrupole moment Q (Stone, IAEA, INDC(NDS)-0833, 2021).", "Spin–orbit coupling is left out, which can move the gradients at and beside In. In our tests it moved some heavy elements' by next to nothing, and Bi's in Bi₂Se₃ by over half.", "The remaining notes are on the crystal's structure and ground state.", "The gap of a halide in r²SCAN is typically 25 to 35% too narrow, by our tests."], "structure": {"cell": {"a": 5.067, "c": 13.488}, "sites": [["In", "3a", 0, 0, 0], ["Al", "3b", 0, 0, 0.5], ["F", "18f", 0.027, 0.3944, 0.2441]], "relaxed_in": "r²SCAN", "starting_structure": "a calculated one from the Alexandria database"}, "values": {"sites": {"In": {"Vzz_1e21_V_per_m2": -0.9, "asymmetry": 0.0, "isotope": "115In", "quadrupole_coupling_size_MHz": 16.8, "highest_NQR_line_MHz": 2.8}, "Al": {"Vzz_1e21_V_per_m2": -0.123, "asymmetry": 0.0, "Vzz_axis": "along c", "isotope": "27Al", "quadrupole_coupling_size_MHz": 0.435, "highest_NQR_line_MHz": 0.131}, "F": {"Vzz_1e21_V_per_m2": 11.7, "asymmetry": 0.23}}}, "ground_state": {"method": "r²SCAN", "program": "dft", "energy_above_hull_meV_per_atom": 0, "magnetic_order": "none"}, "notes_on_the_results": {"notes": ["By Löwdin's projections, Al's p orbital along the axis of Vzz holds 0.35 electrons, and the two across it 0.35 each on average. These counts move charge from anions to cations, so they compare only between sites with like neighbours, and to about 0.03 electron. In our tests an imbalance of under 0.2 electron followed the gradient poorly."]}, "run_times": {"this_property": ["r²SCAN single point with electric field gradients (8 atoms, 432 k-points): 7 s on 4 vCPUs (AMD EPYC).", "r²SCAN single point (8 atoms, 432 k-points): 7 s on 4 vCPUs (AMD EPYC).", "Together these used 56 vCPU-seconds."]}}